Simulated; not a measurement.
{"formula": "Mg3Ag2In3", "space_group": "R32", "property": "optical response and colour of a metal", "method": {"name": "r²SCAN", "program": "dft", "known_error": "In our tests on 21 metals, its reflectance near 633 nm missed the measured one by 4 percentage points in the median, but by 19 to 28 in copper, TiN and AuAl₂, and in an earlier test by 38 in VN."}, "notes": ["The spectrum is that of independent particles, without local fields or spin–orbit coupling. The free electrons' damping isn't calculated, but taken as 0.1 eV. The transitions between bands are smeared by 0.1 eV, and their lifetimes, which would smooth peaks and dips, are left out.", "A reflectance is a flat surface's at normal incidence, and the colour is that of its mirror reflection in daylight. They and ε are means over polarisations. The film is free-standing and has that mean ε, and the sunlight is AM1.5G. The sphere is far smaller than the wavelength, and a value for a range is a mean over photon energy.", "r²SCAN puts the filled d bands of Ag too high, so any transitions from them begin too low, in a true metal by some tenths of an eV.", "The lowest plasmon is taken as the first energy at which ε₁ rises through zero with an ε₂ under 2, or under 5 if that zero is sharp. The strongest peak of energy loss can lie far higher. Over 8 eV ε₁ often grazes zero, so the plasmon can be many eV wide, and another zero could have counted. Its energy hasn't been tested against measurement."], "values": {"unscreened_plasma_energy_of_free_electrons_eV": 5.11, "least_unscreened_plasma_energy_over_polarisations_eV": 4.78, "polarisation_of_plasmon_and_onset": "along c", "lowest_plasmon_eV": 10.72, "interband_onset_eV": null, "reflectance_percent": {"450 nm": 80, "550 nm": 78, "633 nm": 76, "650 nm": 75}, "permittivity_at_633_nm": {"ε1": -22, "ε2": 34}, "interband_ε2": {"0.5 eV": 126, "0.75 eV": 99, "1 eV": 68, "1.25 eV": 40, "1.5 eV": 32, "2 eV": 32, "3 eV": 8.3, "5 eV": 1.7}, "plasmonic_quality_−ε1/ε2_at_633_nm": 0.65, "colour_CIELAB": {"L*": 91, "a*": -1, "b*": -2, "C*": 2}, "sunlight_absorbed_by_an_opaque_piece_percent": 23, "daylight_through_a_10_nm_film_percent": 12, "width_of_hyperbolic_range_eV": 0.0, "absorption_of_a_small_sphere_in_water_um2_per_um3": {"400 to 700 nm": 7.3, "700 to 1350 nm": 2.8}, "mean_interband_ε2_from_800_to_2500_nm": 69}, "structure": {"cell": {"a": 7.856, "c": 9.531}, "sites": [["Mg", "9d", 0.2803, 0, 0], ["Ag", "6c", 0, 0, 0.2389], ["In", "9e", 0.7214, 0, 0.5]], "relaxed_in": "r²SCAN", "starting_structure": "a calculated one from the Alexandria database"}, "ground_state": {"method": "r²SCAN", "program": "dft", "energy_above_hull_meV_per_atom": 53, "magnetic_order": "none"}, "notes_on_the_results": {"notes": ["The free electrons' plasma energy is 5.11 eV (4.8 across c and 5.7 along c). The plasmon is given for light polarised along c, where the crystal conducts best. With the transitions between bands, the lowest plasmon lies at 10.72 eV, where that polarisation's ε₁ rises through zero and ε₂, with the free electrons' part, is 0.56.", "For light polarised along c, the ε₂ of the transitions between bands is already over 1 at 0.3 eV, the lowest energy that is looked at, so no onset is given. A clear window, in which it stays under 1 just above the plasmon, is looked for only where the plasmon lies under 5 eV.", "At 633 nm, depending on the polarisation, it reflects 73% across c and 82% along c, a contrast of 9 points.", "The absorption of a small sphere of it in water has no strong, clear peak between 0.5 and 5 eV, but rises to 235 μm² per μm³ by 5 eV. The sphere's plasmon needs ε₁ near −3.5 and a small ε₂."]}, "run_times": {"this_property": ["r²SCAN single point with independent-particle optics (8 atoms, 500 k-points, 104 bands, k·p interpolation between the k-points): 96 s on 4 vCPUs (Intel Xeon)."]}}